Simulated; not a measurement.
{"formula": "Zr3Au", "space_group": "Pm-3n", "property": "vacancy", "of": {"defect": "Zr vacancy", "charge": 0}, "method": {"name": "r²SCAN supercell, relaxed in a fixed cell", "program": "dft", "known_error": "In 25 pure metals the vacancy's energy was 0.3 eV from the measured one on average and up to 1.1 eV off; no alloy or metallic compound was checked, and of magnetic compounds only two oxides, whose O vacancies were 0.3 and 0.9 eV too high."}, "notes": ["It is in a supercell of 48 atoms that repeats every 9.5 Å.", "In the compound the chemical potential of Zr is at most its element's, and wherever it is lower, the vacancy costs less by as much.", "The values leave out spin–orbit coupling."], "caution": "Some of these results are doubtful; see the notes after them.", "values": {"formation_energy_with_its_atom_put_in_its_element_eV": 2.26, "the_same_with_no_atom_moved_eV": 2.74, "element_as": "ω-Zr (space group P6/mmm, lower in r²SCAN than its usual form)", "change_of_net_moment_muB": null}, "structure": {"cell": {"a": 5.508}, "sites": [["Zr", "6c", 0.25, 0, 0.5], ["Au", "2a", 0, 0, 0]], "relaxed_in": "r²SCAN", "starting_structure": "a measured one from the Crystallography Open Database"}, "ground_state": {"method": "r²SCAN", "program": "dft", "energy_above_hull_meV_per_atom": 0, "magnetic_order": "none"}, "notes_on_the_results": {"notes": ["The energy with no atom moved is rough, since it adds the gain by relaxing as found on the relaxation's coarser k-points.", "Relaxing moves the nearest atoms: 2 Zr by 0.38 Å inwards on average; 4 Au by 0.04 Å outwards.", "The final run's finer k-points lowered the vacancy's energy by 0.09 eV, which is included. A learned potential (PET-OMat) gave DFT its first guess, and found no other low minimum by pushing the atoms around this vacancy. From the undistorted crystal, DFT reached the same energy.", "It came out with a moment of 1.1 μB, which isn't settled, since r²SCAN gives false moments to some non-magnetic metals."]}, "run_times": {"this_property": ["The learned potential PET-OMat, relaxations of a supercell with a vacancy (47 atoms, 1 defect position): 23 s on 16 vCPUs (Intel Xeon).", "r²SCAN relaxation in a fixed cell, 5 runs (18 k-points): from 46 s (48 atoms, 4 steps) to 3.6 min (47 atoms, spin-polarised, 5 steps) on 16 vCPUs (AMD EPYC), summing to 9.8 min.", "r²SCAN single point, 7 runs: from 34 s (8 atoms, 864 k-points) to 9.6 min (47 atoms, 144 k-points, spin-polarised) on 16 vCPUs (AMD EPYC), summing to 22 min.", "r²SCAN single point (8 atoms, 108 k-points): 5 s on 4 vCPUs (AMD EPYC).", "Together these used 8.6 vCPU-hours.", "Its runs, timed or not, include those on the perfect crystal, but not any shared ones behind its element's energy."]}}